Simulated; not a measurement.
{"material": "an amorphous solid of 75.0% PbO, 25.0% Ga₂O₃ by moles", "nominal_atomic_percent": {"Ga": 18.18, "O": 54.55, "Pb": 27.27}, "how_its_cells_were_made": "The learned potential PET-MAD-S 1.6 cooled 6 melts of about 99 atoms (starting temperature 3300 to 3900 K) at 73 to 85 K/ps, with its pressure corrected to DFT's, to 45% of their starting temperature, and then to 300 K in a few ps. VASP, in r²SCAN+rVV10 without spin, then relaxed each glass's atoms and volume at 0 K. Springs kept the hot anions from pairing. So fast a quench leaves more disorder than a real glass has, and the composition may really crystallise or unmix.", "cell": "Number 5 of 6. One cell's values scatter about the glass's.", "atoms_in_the_cell": {"Ga": 18, "O": 54, "Pb": 27}, "structure": {"method": "A learned potential's quench, last relaxed in r²SCAN+rVV10 by our DFT code.", "cubic_cell_side_angstrom": 12.22, "positions_angstrom": {"Ga": [[6.13, 12.2, 1.63], [3.67, 4.23, 3.78], [7.26, 11.07, 6.79], [6.63, 8.51, 4.84], [0.4, 3.56, 0.6], [1.22, 0.71, 11.19], [1.91, 11.02, 1.7], [5.16, 8.08, 10.93], [8.8, 6.5, 5.93], [1.91, 9.85, 6.05], [4.07, 10.47, 3.69], [2.75, 3.68, 10.8], [7.27, 2.73, 1.77], [9.05, 7.47, 3.01], [10.51, 4.07, 7.13], [3.87, 10.82, 11.52], [0.12, 1.34, 2.04], [9.57, 9.64, 5.18]], "O": [[7.53, 4.54, 1.64], [9.16, 5.35, 7.29], [7.86, 11.83, 2.14], [6.21, 9.1, 9.8], [9.0, 2.19, 1.45], [9.47, 6.87, 1.36], [8.54, 10.61, 8.07], [4.79, 4.06, 5.28], [2.02, 10.7, 7.66], [3.65, 9.03, 11.3], [7.93, 0.49, 6.34], [5.97, 7.27, 0.2], [3.36, 10.01, 2.04], [0.1, 3.16, 2.4], [10.07, 8.92, 3.55], [6.89, 2.48, 3.62], [7.92, 9.28, 0.02], [0.36, 10.32, 2.39], [11.38, 4.55, 12.0], [9.29, 6.08, 4.21], [5.7, 4.16, 8.39], [5.98, 1.71, 0.97], [9.67, 2.49, 6.68], [7.26, 7.87, 3.21], [7.69, 9.95, 5.34], [4.73, 5.12, 2.57], [11.4, 3.55, 8.76], [6.99, 7.08, 5.96], [4.22, 11.4, 9.79], [1.86, 4.89, 9.76], [2.67, 10.9, 4.78], [9.69, 8.16, 6.33], [4.5, 3.75, 11.32], [2.15, 5.03, 4.39], [4.59, 6.6, 10.01], [0.19, 1.66, 0.17], [5.53, 11.26, 7.28], [2.15, 2.02, 10.21], [10.23, 11.31, 5.4], [2.24, 8.08, 6.41], [0.24, 0.14, 9.75], [3.63, 2.47, 3.27], [5.48, 11.26, 0.13], [2.17, 3.86, 0.37], [5.09, 11.97, 3.15], [1.72, 0.52, 2.37], [11.77, 4.77, 6.0], [4.05, 6.21, 7.33], [0.22, 9.37, 5.2], [11.52, 9.16, 8.22], [6.6, 1.55, 9.06], [10.91, 0.38, 2.6], [2.21, 11.58, 12.07], [4.93, 9.11, 4.64]], "Pb": [[3.64, 6.97, 5.19], [12.11, 7.52, 6.67], [0.04, 8.35, 3.15], [2.66, 6.93, 9.05], [8.84, 0.89, 3.94], [3.55, 1.88, 1.17], [6.24, 9.13, 1.56], [7.23, 10.84, 10.69], [3.8, 4.0, 7.24], [7.44, 2.64, 6.93], [11.78, 5.33, 9.98], [9.85, 4.56, 1.86], [9.41, 8.65, 8.57], [0.71, 3.43, 4.78], [0.15, 11.65, 4.35], [4.35, 9.71, 8.3], [0.87, 10.14, 9.44], [9.57, 0.17, 0.76], [6.2, 6.33, 8.28], [4.11, 5.73, 0.53], [6.51, 3.36, 10.36], [6.71, 5.03, 3.77], [0.73, 1.88, 8.36], [5.1, 1.51, 4.65], [8.25, 7.16, 11.78], [4.63, 0.84, 8.39], [9.99, 0.17, 7.39]]}}, "density": {"method": "The volume that VASP's r²SCAN+rVV10 gave after the learned potential's quench.", "known_error": "It was 4% from the measured density (root mean square) in 45 oxide glasses and dense films.", "g_per_cm3": 7.02}, "thermal_conductivity": {"method": "Calculated by the harmonic theory of Allen and Feldman, in r²SCAN+rVV10 without spin, by our plane-wave PAW DFT code. That relaxed the cell's atoms again at its volume, to 0.003 eV/Å, and found its force constants by perturbation theory, at 500 eV and Γ. They were interpolated to 4×4×4 wavevectors, with the long-ranged forces of the Born charges. A mode's diffusivity sums its couplings to the others by the heat flux, and we gave that sum's delta function a Gaussian's standard deviation of 0.76 meV, which is four spacings of the lower half of the modes. The modes have Bose–Einstein statistics, and the structure is frozen at every temperature. Anharmonicity, the long free paths of sound waves, any electrons' heat and a film's interfaces are left out.", "known_error": "It usually reads low, and it failed its check on films. For about 55 bulk oxide glasses at room temperature, it gave a median 0.8 of the measured value, and 0.65 to 1.1 for eight in ten. About a quarter of those were measured as diffusivities, which we multiplied by our own heat capacities. For 19 oxide and nitride films the median was 0.8 too, but that range was 0.5 to 1.6, and it predicted the changes between one laboratory's films no better than assuming none. In–Zn and In–Ga–Zn oxides read 0.45 to 0.75, and no oxide of Hf or Zr could be checked. Other temperatures are nearly unchecked, and the cold values can be much lower still, as Si₃N₄'s was at 100 K.", "at_300_k_w_per_m_k": 0.325, "along_x_y_and_z_at_300_k_w_per_m_k": [0.319, 0.338, 0.318], "by_temperature_w_per_m_k": {"100 K": 0.199, "150 K": 0.25, "200 K": 0.285, "250 K": 0.309, "300 K": 0.325, "400 K": 0.345, "500 K": 0.356, "600 K": 0.362}}, "dielectric_response": {"method": "Perturbation theory in r²SCAN+rVV10 by our DFT code, on a shifted 2×2×2 mesh, with the ions' part from the harmonic modes at Γ. One soft mode can dominate that part in a cell.", "known_error": "These weren't themselves checked against measurements. In 356 oxide cells both constants were a median 2% above those of a method in VASP, whose static constant erred by about 25% against measured oxides. That one was 1.6 to 1.8 times too high for five of nine films with much La or Zr, and only 0.4 to 0.6 of the four highest measured constants, those of Nb₂O₅, SrTa₂O₆, LaLuO₃ and a bismuth borate.", "electronic_dielectric_constant": 4.43, "static_dielectric_constant": 14.8, "mean_born_charges_e": {"Ga": 2.81, "O": -2.29, "Pb": 2.71}}, "run_times": ["r²SCAN+rVV10 relaxation, perturbation theory with a field and Allen–Feldman sums in our DFT code (99 atoms): 1,185 s on 16 vCPUs (AMD EPYC)."]}